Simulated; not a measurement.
{"formula": "RbBr", "space_group": "Fm-3m", "property": "sound speeds, the Debye temperature, and rough estimates of the thermal conductivity", "method": {"name": "Christoffel's equation for sound, starting from the crystal as relaxed in r²SCAN+D4", "program": "dft", "run_in": "r²SCAN+D4", "by_quantity": ["Debye temperature, longitudinal speed of sound, transverse speed of sound: r²SCAN+D4, from the elastic constants"], "in_general": "The elastic constants, from strained cells in the ground state's own method, give the speeds and the Debye temperature. Cahill's model gives the conductivity of a glass, and Slack's formula a rough one for the crystal, with no scattering calculated and the anharmonicity guessed from Poisson's ratio. In our test on 51 measured crystals, with r²SCAN's elastic constants, Slack's was typically off by a factor of 2.6, either way. The ground state's own program gives the stresses. Our own scripts fit the elastic constants to them, and apply the published formulas."}, "structure": {"cell": {"a": 6.897}, "sites": [["Rb", "4a", 0, 0, 0], ["Br", "4b", 0.5, 0.5, 0.5]], "relaxed_in": "r²SCAN+D4", "starting_structure": "a measured one from the Crystallography Open Database"}, "values": {"longitudinal_sound_speed_of_a_polycrystal_in_km/s": 2.69, "shear_sound_speed_of_a_polycrystal_in_km/s": 1.47, "Debye_mean_of_the_sound_speeds_in_km/s": 1.55, "highest_sound_speed_in_any_direction_in_km/s": 3.3, "lowest_sound_speed_in_any_direction_in_km/s": 1.08, "acoustic_impedance_of_a_polycrystal_in_MRayl": 9.0, "Debye_temperature_from_the_elastic_constants_in_K": 134, "least_lattice_thermal_conductivity_at_300_K_by_Cahill's_model_in_W/(m_K)": 0.26, "lattice_thermal_conductivity_at_300_K_by_Slack's_formula_in_W/(m_K)": 1.6}, "notes_on_the_results": {"notes": ["Sound, from the elastic constants by the DFT code's r²SCAN+D4: in a polycrystal 2.69 km/s lengthwise and 1.47 in shear, from a bulk modulus of 14.6 GPa, a shear modulus of 7.2 GPa and a density of 3.35 g/cm³. Its acoustic impedance is 9.0 MRayl.", "The three waves' speeds in km/s are 3.30, 1.08 and 1.08 along a. Over all directions they range from 1.08 to 3.30.", "Debye temperature: 134 K, from a mean speed of 1.55 km/s, which is over the single crystal's directions and weights the slowest waves most.", "Cahill's model gives 0.26 W/(m K) at 300 K for the conductivity that its lattice would have as a glass, which is roughly the least that it could have.", "Slack's formula gives 1.6 W/(m K) at 300 K, for 2 atoms in the primitive cell and a Grüneisen parameter of 1.70, which is only guessed from Poisson's ratio, 0.29. No scattering of phonons was calculated.", "A scan of these strained cells with the program dftd4 found no sharp step in D4."]}, "run_times": {"this_calculation": ["r²SCAN+D4 relaxation in a fixed cell for the elastic constants, 3 runs (2 atoms, 6×6×6 k-mesh, 1 step): 2 to 3 s each on 4 vCPUs (Intel Xeon), summing to 8 s.", "dftd4, D4 dispersion coefficients under strain (2 atoms): 1 s on 4 vCPUs (AMD EPYC).", "Together these used 36 vCPU-seconds."]}}